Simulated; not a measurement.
{"formula": "Yb2Co3Ga9", "space_group": "Cmcm", "property": "relaxed structure and formation energy", "method": {"name": "r²SCAN", "program": "dft", "known_error": "On alloys and other crystals with few anions or none in our tests, it missed measured formation enthalpies by 0.05 eV per atom and volumes by 1.5% on average. Its competing phases and elements may have used any of our builds. Put on one zero, their energies agreed within 0.13 meV per atom in nine of ten, but about one magnetic run in fifty ended in another state."}, "notes": ["A learned potential took the relaxation's first steps, and DFT finished it. No distortion of lower symmetry was looked for, except any that an order of spins or orbitals brings, so the crystal may be unstable against one.", "The values with spin–orbit coupling rest on a further run, with no atom moved. All the others leave it out.", "The hull is built from a list of measured and predicted phases of these elements, in the same method. Most of those were relaxed by a learned potential and then loosely by DFT, which in a few left the potential's cell as it was.", "In our tests the cohesive energies of 22 transition metals missed by 0.4 eV per atom on average, and a compound carries its elements' errors in proportion.", "The states at the Fermi level are averaged over about 0.1 eV.", "A label such as Co1 counts that element's sites, in the structure's order.", "The formation energy is relative to fcc Yb, ferromagnetic fcc Co (lower in r²SCAN than its usual form) and α-Ga.", "Our list of phases has no other structure of this formula, so none was compared.", "r²SCAN binds trivalent Yb too weakly, by about 0.6 eV for each Yb atom beyond its usual error, and divalent YbCl₂ by 0.4, in our tests against measurement. It also puts Yb's filled 4f levels too high, which narrows the gap of a compound of divalent Yb or closes it. r²SCAN puts the magnetic metals Cr, Fe and Co too low in energy beside many of their compounds, so one that has been made can seem unstable, most of all where that element is among its competing phases. In our tests, the formation energies of CoSb, Co₂P, Zr₂Co, HfCo₂, FeGe, FeSi and Cr₃Si lay about 0.1 to 0.2 eV per atom above measured ones, but those of Pt's alloys with Cr or Fe (CrPt₃, FePt, FePt₃ and Fe₃Pt) lay about as far below."], "caution": "Some of these results are doubtful; see the notes after them.", "structure": {"cell": {"a": 12.51, "b": 7.268, "c": 9.437}, "sites": [["Yb", "8g", 0.165, 0.1666, 0.25], ["Co", "4a", 0, 0, 0], ["Co", "8e", 0.3288, 0, 0], ["Ga", "4c", 0, 0.8789, 0.25], ["Ga", "8f", 0, 0.3361, 0.0598], ["Ga", "8g", 0.1079, 0.5579, 0.25], ["Ga", "16h", 0.1656, 0.1684, 0.5679]], "relaxed_in": "r²SCAN", "before_relaxation": {"source": "a calculated one from the Materials Project", "space_group": "Cmcm", "cell": {"a": 12.652, "b": 7.369, "c": 9.561}, "sites": [["Yb", "8g", 0.1641, 0.167, 0.25], ["Co", "4a", 0, 0, 0], ["Co", "8e", 0.3288, 0, 0], ["Ga", "4c", 0, 0.8816, 0.25], ["Ga", "8f", 0, 0.3342, 0.0558], ["Ga", "8g", 0.1091, 0.5566, 0.25], ["Ga", "16h", 0.1664, 0.1677, 0.5683]]}}, "values": {"formation_energy_eV_per_atom": -0.402, "energy_above_hull_meV_per_atom": 5, "cohesive_energy_eV_per_atom": 3.53, "band_gap_eV": 0.0, "states_at_fermi_level_per_eV_per_atom": 0.64, "unenhanced_sommerfeld_coefficient_mJ_per_K2_per_mol_of_atoms": 1.52, "density_g_per_cm3": 8.91, "volume_Å3_per_atom": 15.32, "magnetic_order": "none", "formation_energy_with_spin_orbit_eV_per_atom": -0.41, "band_gap_with_spin_orbit_eV": 0.0, "states_at_fermi_level_with_spin_orbit_per_eV_per_atom": 1.08, "dimensions_of_bonding": 3, "is_polar": false, "nearest_neighbours_Å": {"Co–Ga": 2.46, "Yb–Ga": 2.93}, "neighbours": {"Yb": "11 Ga at 2.93 to 3.00 Å", "Co1 and Co2": "8 Ga at 2.46 to 2.52 Å", "Ga1 and Ga3": "2 Co at 2.52 Å, 6 Ga at 2.69 to 2.76 Å and 2 Yb at 2.93 to 2.95 Å", "Ga2": "3 Co (1 at 2.51 and 2 at 2.52 Å), 5 Ga (1 at 2.64, 2 at 2.69 and 2 at 2.76 Å) and 2 Yb at 3.00 Å", "Ga4": "3 Co (1 at 2.46 and 2 at 2.49 Å), 5 Ga at 2.69 to 2.76 Å and 3 Yb (2 at 2.98 and 1 at 3.00 Å)"}, "shortest_distances_of_other_pairs_Å": {"Yb–Co": 3.35}, "lowest_mixture_of_other_formulas": [{"formula": "YbCoGa5", "space_group": "P4/mmm", "share_of_atoms": 0.5, "formation_energy_eV_per_atom": -0.42, "structure_is_from": "the Materials Project"}, {"formula": "CoGa", "space_group": "Pm-3m", "share_of_atoms": 0.286, "formation_energy_eV_per_atom": -0.189, "structure_is_from": "the Materials Project"}, {"formula": "YbGa2", "space_group": "P6_3/mmc", "share_of_atoms": 0.214, "formation_energy_eV_per_atom": -0.668, "structure_is_from": "the Materials Project"}], "energy_above_that_mixture_meV_per_atom": 5}, "notes_on_the_results": {"notes": ["The relaxed crystal is itself among the listed phases, one from the Materials Project, and the Materials Project or the COD lists a sample in its space group.", "No lower state came from starting with parallel or opposed spins. The first, coarse run had moments, which died in the relaxation.", "Spin–orbit coupling's change in the states at the Fermi level is so large that it may come from a sharp peak in the density of states, and is then unreliable."]}, "run_times": {"relaxation_and_ground_state": ["The learned potential PET-OMat, first guess at the structure, which DFT may not use (28 atoms): 6 s on 4 vCPUs (Intel Xeon).", "r²SCAN single point (28 atoms, 24 k-points, spin-polarised): 39 s on 4 vCPUs (AMD EPYC).", "r²SCAN single point, 10 runs: from 15 s (28 atoms, 96 k-points, light settings) to 84 s (56 atoms, 48 k-points, spin-polarised, light settings) on 16 vCPUs, summing to 6.8 min.", "r²SCAN relaxation, 2 runs (28 atoms, 96 k-points, spin-polarised, 6 steps): 98 s to 1.8 min each on 16 vCPUs (Intel Xeon).", "r²SCAN single point with band energies (28 atoms, 128 k-points, bands at 106 k-points): 84 s on 16 vCPUs (Intel Xeon).", "r²SCAN single point with density of states (28 atoms, 48 k-points, 384-point k-mesh for the density of states): 27 s on 16 vCPUs (Intel Xeon).", "r²SCAN+SOC single point with density of states (28 atoms, 48 k-points, 384-point k-mesh for the density of states): 2.2 min on 16 vCPUs (Intel Xeon).", "Together these used 3.9 vCPU-hours."]}}